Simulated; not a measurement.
{"formula": "Rb2PbGeCl6", "space_group": "P1", "property": "spin–orbit splittings at the band edges", "method": {"name": "r²SCAN with spin–orbit coupling", "program": "dft", "known_error": "In our tests on 11 semiconductors with no atom heavier than tellurium, r²SCAN's split-off energies were typically 5% under the measured ones (in Carrier and Wei, arXiv:cond-mat/0403409), while its gaps are usually too narrow, and its spin splittings have had only one test against measurement (Sakano et al., arXiv:1205.3005)."}, "notes": ["The bands, and so the gap, were made self-consistent with spin–orbit coupling, with no atom moved.", "Coordinates of k are in the reciprocal axes of the conventional cell.", "The remaining notes are on the crystal's structure and ground state.", "Without spin–orbit coupling, the gap in r²SCAN+rVV10 of a compound of Pb, Bi or Po can be far wider than the real one, as it is in PbTe and Bi₂Te₃.", "With spin–orbit coupling a gap in r²SCAN+rVV10 is usually too narrow, so it needn't be nearer the real one than the gap without."], "caution": "Some of these results are doubtful; see the notes after them.", "structure": {"cell": {"a": 7.392, "b": 7.544, "c": 7.62, "alpha": 59.76, "beta": 61.36, "gamma": 61.3}, "sites": [["Rb", "1a", 0, 0, 0], ["Rb", "1a", 0.4929, 0.5271, 0.4709], ["Pb", "1a", 0.7451, 0.7651, 0.7344], ["Ge", "1a", 0.246, 0.2695, 0.2321], ["Cl", "1a", 0.0158, 0.5303, 0.4402], ["Cl", "1a", 0.0902, 0.5456, 0.9265], ["Cl", "1a", 0.4113, 0.963, 0.5599], ["Cl", "1a", 0.4944, 0.9865, 0.0197], ["Cl", "1a", 0.562, 0.4253, 0.0526], ["Cl", "1a", 0.9244, 0.0992, 0.4225]], "relaxed_in": "r²SCAN+rVV10", "starting_structure": "a calculated one from the Alexandria database"}, "values": {"r²SCAN_gap_without_the_coupling_eV": 1.97, "r²SCAN_gap_with_the_coupling_eV": 1.39, "valence_top_at": "Γ", "conduction_bottom_at": "near k = (0.01, 0.01, −0.01)", "valence_spin_splitting_meV": 0, "valence_spin_splitting_coefficient_α_eV_Å": 0.26, "conduction_spin_splitting_meV": 14, "conduction_spin_splitting_coefficient_α_eV_Å": 0.37}, "ground_state": {"method": "r²SCAN+rVV10", "program": "dft", "energy_above_hull_meV_per_atom": 50, "magnetic_order": "none"}, "notes_on_the_results": {"notes": ["r²SCAN's gap with the coupling, 1.39 eV, is well under HSE06's, 2.37, which can make the spin splittings many times too large.", "Without the coupling, the conduction edge at Γ has three levels within 362 meV. With it, the second pair of levels there lies 946 meV higher than the first, and the third 1.15 eV higher. The closest fit to one threefold level has a split-off energy of 1.01 eV. That doesn't count as a value, since levels so far apart may be unrelated, and fit by chance.", "Without the coupling, the valence edge isn't a threefold level that lies clear of the other bands, so it gets no split-off energy.", "Spins at the valence edge: the band's two branches lie within 1 meV of each other. Near Γ they part by 2αk, with a linear coefficient α of 0.26 eV Å roughly along [1 0 −2], 0.23 along [2 1 0], and next to nothing at right angles to both. The spins circle round the point at right angles to k, in Rashba's pattern. Their component along any one axis makes up at most 58% of their squared length, with each direction of k weighted by its splitting squared. Rashba's pattern makes up 94% of the spins' squared length, with the same weights.", "Spins at the conduction edge: the band's two branches lie 14 meV apart. The edge lies 0.020 Å⁻¹ from Γ, where time reversal makes them meet, and 2.2 meV lower than the band there. Near Γ they part by 2αk, with a linear coefficient α of 0.37 eV Å roughly along [2 1 −3], 0.25 roughly along [3 1 1], and 0.05 at right angles to both. The spins mix Rashba's pattern with a radial one. Their component along any one axis makes up at most 65% of their squared length, with each direction of k weighted by its splitting squared. Rashba's pattern makes up 75% of the spins' squared length, with the same weights."]}, "run_times": {"this_property": ["r²SCAN single point (10 atoms, 3×3×3 k-mesh): 17 s on 4 vCPUs (Intel Xeon).", "r²SCAN single point (10 atoms, 5×5×5 k-mesh): 13 s on 16 vCPUs (Intel Xeon).", "r²SCAN single point with band energies (10 atoms, 3×3×3 k-mesh, bands at 154 k-points): 18 s on 16 vCPUs (Intel Xeon).", "r²SCAN single point with band energies (10 atoms, 3×3×3 k-mesh, bands at 7 k-points): 17 s on 4 vCPUs (Intel Xeon).", "r²SCAN+SOC single point with band energies (10 atoms, 3×3×3 k-mesh, with a search for the band edges over many further k-points): 78 s on 16 vCPUs (Intel Xeon).", "Together these used 31 vCPU-minutes."]}}